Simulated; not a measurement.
{"formula": "Ti7TaN8", "space_group": "Fm-3m", "property": "vacancy", "of": {"defect": "N vacancy", "site": ["N", "24e", 0.2483, 0, 0], "charge": 0}, "method": {"name": "r²SCAN supercell, relaxed in a fixed cell", "program": "dft", "known_error": "In 25 pure metals the vacancy's energy was 0.3 eV from the measured one on average and up to 1.1 eV off; no alloy or metallic compound was checked, and of magnetic compounds only two oxides, whose O vacancies were 0.3 and 0.9 eV too high."}, "notes": ["It is in a supercell of 96 atoms that repeats every 10.4 Å.", "In the compound the chemical potential of N is at most its element's, and wherever it is lower, the vacancy costs less by as much.", "An element's sites are numbered in the order in which the structure lists them.", "The values leave out spin–orbit coupling."], "structure": {"cell": {"a": 8.513}, "sites": [["Ti", "4a", 0, 0, 0], ["Ti", "24d", 0, 0.25, 0.25], ["Ta", "4b", 0.5, 0.5, 0.5], ["N", "8c", 0.25, 0.25, 0.25], ["N", "24e", 0.2483, 0, 0]], "relaxed_in": "r²SCAN", "starting_structure": "an ordered model of a disordered alloy, made by putting other elements into a structure from the Materials Project or the Crystallography Open Database and relaxing it with the learned potential PET-OMat"}, "values": {"formation_energy_with_its_atom_put_in_its_element_eV": 2.83, "the_same_with_no_atom_moved_eV": 2.99, "element_as": "N₂ molecules", "change_of_net_moment_muB": 0.0}, "ground_state": {"method": "r²SCAN", "program": "dft", "energy_above_hull_meV_per_atom": 30, "magnetic_order": "none"}, "notes_on_the_results": {"notes": ["Of the sites that DFT relaxed, the cheapest is N2.", "Relaxing moves the nearest atoms: 5 Ti by 0.06 Å outwards on average; 1 Ta by 0.03 Å inwards.", "A learned potential (PET-OMat) gave DFT its first guesses, and found no other low minimum by pushing the atoms around this vacancy. Also relaxed: N1, 0.12 eV higher (its largest move is Ti's 0.08 Å)."]}, "run_times": {"this_property": ["The learned potential PET-OMat, relaxations of a supercell with a vacancy (95 atoms, 2 defect positions): 31 s on 16 vCPUs (Intel Xeon).", "r²SCAN relaxation in a fixed cell, 3 runs (3×3×3 k-mesh): from 5 s (96 atoms, 5 steps) to 6 s (95 atoms, 6 steps) on one H100 GPU, summing to 17 s.", "r²SCAN single point, 3 runs (95 atoms, 3×3×3 k-mesh, spin-polarised): 5 to 6 s each on one H100 GPU, summing to 17 s.", "r²SCAN single point, 3 runs (95 atoms): from 2.0 min (3×3×3 k-mesh, spin-polarised) to 7.7 min (180 k-points) on 16 vCPUs (AMD EPYC), summing to 15 min.", "r²SCAN single point, 4 runs: from 9 s (16 atoms, 162 k-points) to 2.8 min (95 atoms, 3×3×3 k-mesh) on 4 vCPUs, summing to 6.8 min.", "Together these used 4.6 vCPU-hours and 34 s of an H100.", "Its runs, timed or not, include those on the perfect crystal, but not any shared ones behind its element's energy."]}}